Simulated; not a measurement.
{"formula": "RuSiP3O11", "space_group": "R-3c", "property": "band gap and magnetic moments under pressure", "method": {"name": "r²SCAN, from cells of slightly less and more volume with the shape and atoms relaxed, at 0 K", "program": "dft", "known_error": "In our tests of r²SCAN on nine mostly stiff crystals without moments, the gap's dE/d ln V was on average 1.0 eV from the measured one and its dE/dP 7 meV per GPa, though a soft crystal's error per GPa can be many times that, and those tests say nothing of a magnet's slopes."}, "notes": ["The remaining notes are on the crystal's structure and ground state.", "r²SCAN can choose the wrong magnetic order, or give one to a crystal that really has none."], "caution": "Some of these results are doubtful; see the notes after them.", "structure": {"cell": {"a": 8.275, "c": 39.4}, "sites": [["Ru", "12c", 0, 0, 0.1588], ["Si", "12c", 0, 0, 0.04], ["P", "36f", 0.0012, 0.2956, 0.2865], ["O", "6b", 0, 0, 0], ["O", "18e", 0.2104, 0, 0.25], ["O", "36f", 0.0484, 0.2048, 0.5532], ["O", "36f", 0.0884, 0.2241, 0.8727], ["O", "36f", 0.096, 0.2315, 0.1891]], "relaxed_in": "r²SCAN", "starting_structure": "a calculated one from the Materials Project"}, "values": {"gap_slope_with_pressure_meV_per_GPa": -8.0, "gap_slope_with_log_volume_eV": 0.46, "least_direct_gap_slope_with_log_volume_eV": -0.12, "log_moment_slope_with_log_volume": 0.15, "hydrostatic_bulk_modulus_GPa": 57.5}, "ground_state": {"method": "r²SCAN", "program": "dft", "energy_above_hull_meV_per_atom": 19, "band_gap_eV": 0.73, "magnetic_order": "antiferromagnetic", "kind_of_order_is_decided_in_this_method": false}, "notes_on_the_results": {"notes": ["With 2% less and more volume (steps of 0.02 in ln V), and the shape and atoms relaxed, in the same magnetic order, the pressure changes by +1.21 and −1.10 GPa, which is a bulk modulus of 57.5 GPa. Each 1% of volume changes a by 0.41% and c by 0.18%.", "The r²SCAN gap changes by −9 meV when squeezed and by +9 meV when stretched, so dE/d ln V is 0.46 eV and dE/dP is −8.0 meV per GPa.", "The least direct gap changes by +2 meV when squeezed and by −3 meV when stretched, so its dE/d ln V is −0.12 eV and its dE/dP is 2.1 meV per GPa.", "The integral of the spin density's size, which is 0.07 μB per atom, changes by −0.27% when squeezed and by +0.31% when stretched, so d ln m/d ln V is 0.15.", "A slope of under 1 eV in the volume is within the method's error, so even its sign is unsure.", "The remaining notes are on the crystal's structure and ground state.", "The magnetic order is undecided, since the lowest states are too close to rank with confidence.", "Without a U, the gap in r²SCAN of a compound with moments on an open d shell can be several times too narrow.", "The ground state leaves out spin–orbit coupling, which is strong on Ru, and can change or remove the moments, and with them the order and any gap."]}, "run_times": {"this_property": ["r²SCAN relaxation in a fixed cell, 5 runs (64 atoms, 64 k-points, spin-polarised): from 56 s (3 steps) to 3.5 min (6 steps) on 16 vCPUs (AMD EPYC), summing to 9.3 min.", "r²SCAN single point with band energies, 3 runs (64 atoms, 64 k-points, bands at 19 k-points, spin-polarised): 47 to 53 s each on 16 vCPUs (AMD EPYC), summing to 2.5 min.", "Together these used 3.1 vCPU-hours."]}}